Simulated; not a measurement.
{"step": "NbI5* → NbI4* + I*", "covered_by": "Si*, 21 in the cell, or 13.7 a nm²", "face": "NbSi₂(10-12)", "about": "Part of a network of reactions for the thermal atomic layer deposition of NbSi2 on itself. The slab was cut from the crystal at rev-vdW-DF2's lattice (a = 4.810, c = 6.607 Å), and is 7.6 Å thick, with its lowest 52% of atoms held and Si outermost. In rev-vdW-DF2 it had the lowest surface energy, by only 1 to 3%, of 24 endings of 6 low-index faces that aren't polar, each in its smallest cell, at chemical potentials midway between those of the film's equilibria with its two neighbouring solids. In rev-vdW-DF2's tests of this slab with Cl, CO and an adatom, a finer k-mesh than the energies' moved an energy of adsorption by up to 0.006 eV (0.5%), a wider cell (where the site was the same) by 0.01 eV (1.0%), and more held layers by 0.03 eV (2.5%), where the percentages are of those energies' mean size.", "method": "Plane-wave PAW DFT in our DFT code. rev-vdW-DF2 made the structures and vibrations, from starts that learned potentials proposed, and r²SCAN+rVV10, optB88-vdW and RPBE are single points on those structures. optB88-vdW is close kin to rev-vdW-DF2, so their agreement shows little. RPBE has no dispersion, so it binds large fragments too weakly, to the slab and to each other. A star marks what is adsorbed. Energies are electronic, with no zero-point energy unless they say so. PET-MAD ran with D3 dispersion. The slab is Nb27Si60, with its lowest 45 atoms held, in a cell of 1.53 nm² by 27.5 Å, with a dipole correction. Its k-mesh is 2×2 shifted for structures and 3×3 shifted for energies, which are extrapolated from a Gaussian smearing of 0.2 eV. Each energy had a search for lower electronic states. rev-vdW-DF2's also tested for a magnet, and the other methods have spin only where it found one. In a bond or a structure the slab's atoms are marked (s) and the layer's (l), and z is from the slab's highest atom under the layer alone. Atoms count as bonded within 1.22 times the sum of their covalent radii plus 0.1 Å, and hollows of different stacking aren't told apart. Wavenumbers are with the slab held still, so by the reduced mass the stretch of a bond to one of its atoms is too low, by up to about half where that atom is much the lighter. The layer is held still too, so the stretch of a heavy atom's bond to one of its light atoms can be several times too low. The layer serves as the surface. Its atoms stay near their places in the lowest arrangement found in which all touch the slab, and none of the slab's moves by over about 1.8 Å. Each energy is taken against that layer alone. Whatever the equation names is added to the whole layer. Whether such a layer would form, or last at a process's temperature, isn't tested here. Each reactant and product is at its lowest found, in a cell of its own with the whole layer.", "the_layer_alone_in_rev-vdW-DF2": {"copies_by_their_bonds": {"Si to 1 Nb and 1 Si": 9, "Si to 1 Si": 4, "Si to 2 Nb and 2 Si": 2, "Si to 1 Nb and 3 Si": 2, "Si to 1 Nb and 2 Si": 2, "Si to 2 Nb and 1 Si": 1, "Si to 2 Si": 1}, "contacts_of_bonding_length_between_copies": {"Si–Si": 29}}, "search": "The learned potential PET-MAD began 18 scans and 40 guesses with the bonds half made, and refined the lowest. DFT tried 3 of its lowest paths, and a lower one may exist. Moves between sites are taken to be faster than the step.", "known_errors": ["Against 15 barriers of small molecules on Ru, Rh, Ir and NiAl, derived from measurements (three are those of functionals that match molecular beams, one of them RPBE), the mean absolute error was 0.41 eV (46% of the mean size) in rev-vdW-DF2, 0.50 (55%) in r²SCAN+rVV10, 0.35 (39%) in optB88-vdW and 0.16 (18%) in RPBE. On average rev-vdW-DF2 put the 7 from the gas 0.56 eV (77%) too low, the 5 splittings on the surface 0.29 eV (31%) too low and the 3 recombinations 0.28 eV (22%) too high. In rev-vdW-DF2, 29 differences between them of over 0.2 eV (0.87 on average) were 58% off, and 86% had the right sign. So rev-vdW-DF2 missed our pass mark (0.2 eV and 25%, with differences under 50% off and 85% right in sign). RPBE met it. Trends between faces are barely tested. No measured case had a halogen, a precursor or a large ligand, or was on Mo or a silicide.", "In all 26 whole reactions that were checked against tabulated enthalpies (of metal halides, carbonyls and RuO₄), all four methods put the way from the gaseous precursor to the film too far uphill, by a mean 1.6 to 1.9 eV a molecule (47% to 57% of the mean size). Their spread doesn't show this error, and how it's shared among the steps is unknown.", "That check is of clean faces. Among spectators only two values were checked, water's binding among O on Ru and CO's barrier to burning among O on Rh (with 0.44 of a layer, against the measured 0.5), and the mean absolute error was 0.18 eV (20% of the mean size) in rev-vdW-DF2, 0.33 (37%) in r²SCAN+rVV10, 0.18 (21%) in optB88-vdW and 0.27 (30%) in RPBE. These are too few for a pass.", "A lower arrangement may exist. A fragment that is no step's reactant has seldom had such a start.", "Of 161 random states and tops on covered faces, a search twice as long from another seed found one lower by over 0.1 eV for 29 (18%), by 1.12 eV at most, and only a higher one for 25. It found one for 1 of the 2 that had none.", "In 14 random cases with no spin in the narrower cells, VASP's r²SCAN+rVV10 gave the saddles' heights over their two ends within 0.008 eV of this program's on average (1.0% of their mean size), and 0.04 eV at worst."], "outcome": "In DFT a rough band between a minimum of the reactants and one of the products showed no saddle above both, so the top is the highest minimum on it.", "top_above_the_reactants_eV": {"covered": {"rev-vdW-DF2": 0.31, "r²SCAN+rVV10": 0.59, "optB88-vdW": 0.29, "RPBE": 0.56, "range": "0.30 eV, 69% of their mean size (0.30 eV without RPBE)"}}, "top_above_the_free_molecule_eV": {"covered": {"rev-vdW-DF2": -2.39, "r²SCAN+rVV10": -2.44, "optB88-vdW": -2.36, "RPBE": -0.26, "range": "2.18 eV, 117% of their mean size (0.08 eV without RPBE)", "signs": "agree"}, "clean": {"rev-vdW-DF2": -3.48, "r²SCAN+rVV10": -3.56, "optB88-vdW": -3.24, "RPBE": -1.24}}, "rise_of_the_top_from_the_clean_face_eV": {"rev-vdW-DF2": 1.09, "r²SCAN+rVV10": 1.13, "optB88-vdW": 0.88, "RPBE": 0.98, "range": "0.25 eV, 25% of their mean size (0.25 eV without RPBE)", "signs": "agree"}, "rates": {"about": "By transition-state theory, at kT/h over the highest in free energy of the top and the two sides, with no tunnelling, diffusion or count of equivalent paths. Where two fragments meet, a constant is per site, and is to be multiplied by both coverages. The adsorbate's atoms vibrate harmonically on a rigid slab, with imaginary modes and those under 50 cm⁻¹ raised to that, which understates the entropy of what is loosely bound. They leave out the layer's own vibrations and the entropy of its arrangements. The products apart have no energy here, so no rise to them is counted.", "°C": [200, 300, 400], "forward": {"rev-vdW-DF2_zero_point_change_to_the_top_eV": -0.01, "rev-vdW-DF2_prefactor_over_the_top_at_300_°C_per_s": "5.9e+13", "log10_rate_constant_per_s": {"rev-vdW-DF2": [10.4, 11.1, 11.6], "r²SCAN+rVV10": [7.5, 8.7, 9.5], "optB88-vdW": [10.7, 11.3, 11.8], "RPBE": [7.8, 9.0, 9.8], "range": [3.2, 2.6, 2.3], "range_without_RPBE": [3.2, 2.6, 2.3]}}, "from_the_gas": {"about": "Of an ideal gas that is trapped at every collision, and then either leaves or takes this step, on 15 sites a nm².", "collisions_per_site_and_s_at_10_Pa": [3000.0, 2700.0, 2500.0], "log10_chance_per_collision": {"rev-vdW-DF2": [0.0, 0.0, 0.0], "r²SCAN+rVV10": [0.0, 0.0, 0.0], "optB88-vdW": [0.0, 0.0, 0.0], "RPBE": [-2.5, -2.7, -2.8], "range": [2.5, 2.7, 2.8], "range_without_RPBE": [0.0, 0.0, 0.0]}}}, "in_rev-vdW-DF2": {"apart": {"NbI5*": "Nb to 3 Si; I to 1 Si (×4)", "I*": "I to 1 Si"}, "along_the_path": {"before": {"eV_against_the_top_on_the_structures_mesh": 0.0, "parting_Nb1–I6_Å": 3.11, "bonded": "Nb to 3 Si; I to 1 Si (×3)"}, "top": {"eV_against_the_top_on_the_structures_mesh": 0.0, "parting_Nb1–I6_Å": 3.11, "bonded": "Nb to 3 Si; I to 1 Si (×3)"}, "after": {"eV_against_the_top_on_the_structures_mesh": -0.65, "parting_Nb1–I6_Å": 6.06, "bonded": "Nb to 3 Si; I to 1 Si (×2)"}}, "at_the_top": {"bonds_to_the_slab_Å": {"Nb1–Si(l)": [2.55, 2.67, 2.85], "I2–Si(l)": [2.89], "I5–Si(l)": [2.9], "I6–Si(l)": [2.74]}, "own_bonds_Å": {"Nb1–I2": 2.93, "Nb1–I3": 2.89, "Nb1–I4": 2.94, "Nb1–I5": 2.87, "Nb1–I6": 3.11}, "bader_charge_e": -0.48, "bader_charges_e": {"Nb1": 1.27, "I2": -0.3, "I3": -0.4, "I4": -0.4, "I5": -0.33, "I6": -0.32}, "work_function_eV": {"the_layer_alone": 4.68, "with_it": 5.32}, "wavenumbers_cm-1": "24 26 31 38 41 56 58 66 76 79 84 88 100 103 108 139 182 205", "structure_Å": "Nb1 0.00 0.00 3.39; I2 2.80 -0.46 4.11; I3 0.10 0.34 6.25; I4 0.86 2.81 3.48; I5 -0.90 -2.62 4.12; I6 -2.73 1.18 4.29; Si(l) 0.69 0.76 1.05; Si(l) 1.16 -1.68 1.67; Si(l) -1.88 -0.49 1.31; Si(l) 3.64 -1.82 1.70; Si(l) -0.07 -4.00 1.71; Si(l) -3.53 3.15 2.55"}}, "doubts": ["Some of these results are doubtful; see the notes after them."], "notes_on_the_results": {"doubts": ["NbI5* moves an atom of the slab or the layer by 1.3 Å, so it doesn't simply lie on the face as that was cut.", "In rev-vdW-DF2 3 of 6 starts of NbI5* on the clean face didn't stay as they were. The lowest of those became NbI3* + 2 I*, 0.77 eV below the given state, which may be short-lived.", "On PET-MAD 36 of 112 starts of NbI5* on the clean face broke up, so it may split as it lands. Its state is only the lowest that stayed whole.", "I* moves an atom of the slab or the layer by 1.17 Å, so it doesn't simply lie on the face as that was cut.", "Another path has a saddle in rev-vdW-DF2, at +0.21 eV from this top."]}, "run_times": ["a search for a fragment's layers with the learned potential PET-MAD (120 atoms): 4,608 s on 16 vCPUs (AMD EPYC).", "anneals by molecular dynamics, and relaxations with a learned potential, and not DFT (108 atoms): 109 s on one shared H100.", "relaxations with a learned potential, and not DFT (108 atoms): 1 s on one shared H100.", "rev-vdW-DF2 relaxation of a slab in our DFT code, 5 runs (108 atoms): 69 to 400 s each on 16 vCPUs (AMD EPYC, Intel Xeon).", "rev-vdW-DF2 single point on a slab in our DFT code, with a search for lower electronic states, 3 runs (108 atoms): 25 to 226 s each on 16 vCPUs (AMD EPYC).", "a search for a fragment's poses with the learned potential PET-MAD (114 atoms): 1,259 s on 16 vCPUs (AMD EPYC).", "a search for a step's saddles with the learned potential PET-MAD (114 atoms): 597 s on 16 vCPUs (AMD EPYC).", "rev-vdW-DF2 search for a saddle and its ends in our DFT code, with the learned potential PET-MAD choosing the steps (114 atoms): 17,642 s on 16 vCPUs (Intel Xeon).", "r²SCAN+rVV10 single point on a slab in our DFT code, with a search for lower electronic states, 2 runs (108 to 114 atoms): 526 to 564 s each on 16 vCPUs (Intel Xeon).", "optB88-vdW single point on a slab in our DFT code, with a search for lower electronic states, 2 runs (108 to 114 atoms): 140 to 230 s each on 16 vCPUs (Intel Xeon).", "RPBE single point on a slab in our DFT code, with a search for lower electronic states, 2 runs (108 to 114 atoms): 107 to 109 s each on 16 vCPUs (Intel Xeon).", "rev-vdW-DF2 single point on a slab in our DFT code, with a search for lower electronic states (114 atoms): 721 s on 32 vCPUs (Intel Xeon).", "rev-vdW-DF2 force constants of an adsorbate by finite differences in our DFT code (114 atoms): 4,255 s on 16 vCPUs (Intel Xeon)."]}